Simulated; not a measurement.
{"property": "core-level binding energies and their shifts (XPS)", "surface": "bare Cu(111)", "species": "F (fluorine atom), adsorbed whole. It is bonded to 3 Cu of the surface, in a hollow with no atom of the next layer beneath it.", "structure_from": "r²SCAN+rVV10 in our DFT code relaxed it, after a search with a learned potential. It's the lowest structure found in which the adsorbate stays whole, and its reactions, which may lead lower, weren't searched for. In that functional it lies at -4.05 eV from the clean slab and the free adsorbate.", "series": ["Core levels after adsorption of single atoms on bare Cu(111), changing the element", "Core levels after adsorption of the radicals CH3, NH2, OH and F on bare Cu(111), changing the element", "Core levels after adsorption of F on the close-packed faces of bare metals, changing the metal", "Core levels after adsorption of F on bare Cu, changing the face", "Core levels after adsorption of F on the metals, nitrides and oxides that meet in selective deposition, changing the surface"], "slab": "The slab was cut from the bulk crystal, with 4 atomic layers. The lowest 2 are held at the bulk's places. Here its cell has 64 Cu and F in all, on 0.88 nm², which makes 1.14 of the added species per nm².", "definition": "A binding energy is the energy that takes one electron out of that atom's core shell, with the other electrons relaxed and the nuclei held, as in the main line of an X-ray photoelectron spectrum (XPS). It counts from the Fermi level. For a shift from a gas, the clean face's work function is added. A shift is this line less the other, so that a positive one is a higher binding energy. Its initial-state part is the change in the depth of the shell's Kohn–Sham level without a hole, and its final-state part is the rest, which is negative where the hole is better screened. Satellites, multiplets and vibrations are left out.", "method": "Plane-wave PAW DFT in VASP 6.6.1, in r²SCAN, RPBE and PBEsol, all on that one structure, with a cutoff of 450 eV, real-space projectors, Gaussian smearing of 0.15 eV, a shifted 4×4 mesh, and the Coulomb kernel cut off across the vacuum. The PAW files are Cu and F. Each energy is the difference of two self-consistent total energies, with and without the hole (ΔSCF). The hole is spherical and has no spin, and the rest of the core is frozen. The runs have no spin. The electron goes to the Fermi level. Our own classical correction, for a charge and its mirror image with the calculated dipole, takes out the repulsion of the hole's periodic images. Charges are Bader's, from critic2, and count the hole's own. They're only a rough guide to a shift, since a hole makes its atom's basin swell, and the border between two atoms of one element moves easily. So a species' gain of Bader electrons overstates what the hole draws from the slab, most of all where its atom is bonded to the surface. A bond here is a distance within about 0.4 Å of the sum of two covalent radii.", "scale": "The calculation gives only differences, so each functional is made to match one measured line of each element, which no shift depends on: F 1s at 694.31 eV in HF gas (as given by Beach, 1985); Cu 2p3/2 at 932.7 eV from the Fermi level in copper (as given by the X-Ray Data Booklet).", "known_errors": "Our lab check was on faces of metals, clean and with atoms or small molecules. r²SCAN missed 19 measured shifts of the substrate's own top atoms by 0.07 eV on average, or 20% of their mean size (RPBE by 0.06 eV and PBEsol by 0.06 eV), and by 0.1 at most, and had the right sign in 15 of the 15 of 0.2 eV or more. It missed 34 binding energies by 0.20 eV on average, or 0.05% (RPBE by 0.26 eV and PBEsol by 0.27 eV), and by 0.7 at most. In a change of those from one species or surface to another it missed by 0.29 eV, or 23% of the changes' mean size. That met our own marks. It had no case like this one, with such a species on this sort of substrate, so these values' errors may be larger. On the molecules by which we chose the PAW files, r²SCAN's shifts differed on average from those of all-electron PySCF, whose whole core relaxes, by 0.03 eV for F (3%; 8 molecules; 0.01 eV in the final-state part alone) and 0.09 eV for Cu (16%; 3 molecules; 0.10 eV in the final-state part alone). In tests on Al, Cu or Ru, a line moved by 0.02 eV on average and 0.07 at most with the holes twice as far apart, at the same coverage (6 holes, in PBEsol); by 0.01 eV on average and 0.02 at most with a finer k-mesh (6 holes, in PBEsol); by 0.04 eV on average and 0.14 at most with a cutoff of 600 eV and exact projectors (6 holes, in r²SCAN). At the top of a tall species the holes' distance moved one by 0.11 eV. No thicker slab of a metal was tested. No shift of a surface species from a free molecule was checked against measurements, and such a one also has the error of the face's vacuum level. The lines are for this coverage, and include the field of the species in the other cells. In three PBEsol tests outside metals, a quarter of the coverage moved a line by 0.14 to 0.37 eV, or 14 to 27% of the species' change to the vacuum level. A line also depends on its structure: bonds 0.02 Å shorter moved one molecule's Hf 4f by 0.22 eV.", "substrate": {"about": "Its own lines are of a hole in a supercell of 64 atoms of the bulk crystal, at the slab's calculated lattice. The scales' crystals have lattices of their own, so even a pure metal's line can differ a little from the one that sets its scale.", "binding_energy_eV": {"Cu 2p3/2": {"r²SCAN": 932.8, "RPBE": 932.81, "PBEsol": 932.81}}, "clean_face's_work_function_eV": {"r²SCAN": 4.85, "RPBE": 4.61, "PBEsol": 4.92}, "work_function_with_the_species_in_r²SCAN_eV": 5.05}, "lines": [{"line": "F 1s", "atom": "F1", "which_is": "F, bonded to 3 Cu of the surface", "atoms_like_it_with_itself": 1, "bond_lengths_ang": {"surface Cu": [2.05, 2.05, 2.07]}, "height_over_the_clean_face's_outermost_heavy_atom_ang": 1.4, "binding_energy_eV": {"r²SCAN": 683.06, "RPBE": 683.08, "PBEsol": 683.15}, "shifts": [{"from": "free HF's F bonded to H", "eV": {"r²SCAN": -6.4, "RPBE": -6.62, "PBEsol": -6.24}, "initial-state_part_in_r²SCAN_eV": -0.62, "final-state_part_in_r²SCAN_eV": -5.78}], "in_r²SCAN": {"bader_charge_without_and_with_the_hole_e": [-0.72, -0.07], "species'_gain_of_bader_electrons_with_the_hole": 0.35, "correction_for_the_hole's_images_already_included_eV": -0.01}}, {"line": "Cu 2p3/2", "atom": "Cu2", "which_is": "surface Cu bonded to 9 Cu, and to F of the species", "atoms_like_it_with_itself": 3, "bond_lengths_ang": {"Cu": "2.46 to 2.63", "species F": [2.07]}, "height_over_the_clean_face's_outermost_heavy_atom_ang": 0.0, "binding_energy_eV": {"r²SCAN": 932.34, "RPBE": 932.34, "PBEsol": 932.34}, "shifts": [{"from": "the substrate's own line", "eV": {"r²SCAN": -0.46, "RPBE": -0.47, "PBEsol": -0.47}, "initial-state_part_in_r²SCAN_eV": -0.54, "final-state_part_in_r²SCAN_eV": 0.08}], "in_r²SCAN": {"bader_charge_without_and_with_the_hole_e": [0.18, 0.67], "correction_for_the_hole's_images_already_included_eV": 0.0}}], "agreement_of_the_functionals": {"shifts_whose_sign_they_agree_on": 2, "shifts_whose_sign_they_disagree_on": 0, "their_mean_span": "0.20 eV, or 6% of the shifts' mean size"}, "clean_face's_top_atoms'_binding_energies_in_r²SCAN_eV": ["Cu bonded to 9 Cu, 0.0 Å deep: 932.48", "Cu bonded to 12 Cu, 2.0 Å deep: 932.77"], "structure": {"about": "In Å, with z along the outward normal. The atoms with lines are numbered, and the rest of the species and the slab's nearest atoms follow.", "cell_ang": [[10.07, 0.0, 0.0], [-5.035, 8.721, 0.0], [0.0, 0.0, 18.0]], "atoms": ["F1 0.00 0.00 0.00", "Cu2 -1.33 0.77 -1.39", "Cu -0.02 -1.51 -1.39", "Cu 1.30 0.77 -1.38", "Cu -2.51 1.45 -3.44", "Cu -3.81 0.74 -1.43", "Cu -2.54 2.93 -1.43", "Cu -1.26 -0.72 -3.44", "Cu 0.00 1.45 -3.44", "Cu -2.56 -1.46 -1.45", "Cu -0.01 2.95 -1.45", "Cu 2.54 -1.46 -1.45", "Cu -3.78 -0.72 -3.46", "Cu -1.27 3.64 -3.46"]}, "run_times": ["the ground state of a slab in VASP, in PBEsol and then RPBE and then r²SCAN (65 atoms): 1,466 s on 16 vCPUs (AMD EPYC).", "a core hole of a slab in VASP, in PBEsol and then RPBE and then r²SCAN, 2 runs (65 atoms): 1,248 to 1,664 s each on 16 vCPUs (AMD EPYC)."]}